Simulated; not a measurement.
{"formula": "Mg2PdSn2", "space_group": "C2/m", "property": "Bader charges", "method": {"name": "r²SCAN, with Bader's analysis of the density", "program": "our DFT code", "known_error": "In our tests on over 100 crystals, our DFT code's and VASP's mean charges of an element differed by 0.01 e in the median, and by about 0.3 e at most, in perchlorates, where our DFT code's match a calculation with all the electrons."}, "notes": ["Sites are numbered by element in the order of the structure's list, and are given only where an element's atoms differ by 0.05 e or more.", "A Bader charge is not an oxidation state: in a salt it's usually smaller, and in an alloy it also counts how the atoms share the space.", "Our own script averages the atoms' charges, and gives any maximum of the density on a bond between two like atoms of a non-metal or metalloid to those atoms.", "Electrons between the atoms, as in an electride, count as an atom's unless the density has a maximum there.", "The values leave out spin–orbit coupling.", "The remaining notes are on the crystal's structure and ground state.", "r²SCAN puts grey tin, the reference for Sn, about 0.1 eV per atom too far below white tin, the metal (against the real difference in Mehl et al., arXiv:2010.07168). So a metal's formation energy can be about 0.1 eV too high for each Sn atom, as our fit to measured intermetallics also finds, with a wide scatter. That changes its energy above the hull only where elemental Sn is a competing phase."], "caution": "The crystal's structure or ground state is in some doubt; see the notes after the results.", "values": {"mean_charges_e": {"Mg": 1.53, "Pd": -1.81, "Sn": -0.63}, "charges_of_unlike_sites_e": {"Sn1": -1.06, "Sn2": -0.2}, "mean_basin_volumes_Å3": {"Mg": 7.5, "Pd": 30.3, "Sn": 32.2}}, "structure": {"cell": {"a": 9.928, "b": 4.199, "c": 10.651, "beta": 98.69}, "sites": [["Mg", "4i", 0.0918, 0, 0.1909], ["Mg", "4i", 0.4059, 0, 0.3432], ["Pd", "4i", 0.1938, 0, 0.8105], ["Sn", "4i", 0.3019, 0, 0.593], ["Sn", "4i", 0.3659, 0, 0.0435]], "relaxed_in": "r²SCAN", "starting_structure": "a calculated one from the Alexandria database"}, "ground_state": {"method": "r²SCAN", "program": "our DFT code", "energy_above_hull_meV_per_atom": 31, "magnetic_order": "none"}, "notes_on_the_results": {"notes": ["The remaining notes are on the crystal's structure and ground state.", "The crystal's relaxation began in space group P-1 with 10 atoms in the primitive cell, and ended within 0.03 Å of the higher symmetry of space group C2/m.", "Another structure of this formula, one built by analogy with a form of Li₂PdSn₂, in space group I4_1/amd, lies 11 meV per atom below the crystal."]}, "run_times": {"this_property": ["Our DFT code, r²SCAN single point with Bader charges (10 atoms, 432 k-points): 31 s on 16 vCPUs (Intel Xeon)."]}}